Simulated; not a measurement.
{"formula": "C3H6ClN3", "space_group": "P2_1/c", "property": "Bader charges", "method": {"name": "r²SCAN+rVV10, with Bader's analysis of the density", "program": "our DFT code", "known_error": "In our tests on over 100 crystals, our DFT code's and VASP's mean charges of an element differed by 0.01 e in the median, and by about 0.3 e at most, in perchlorates, where our DFT code's match a calculation with all the electrons."}, "notes": ["Sites are numbered by element in the order of the structure's list, and are given only where an element's atoms differ by 0.05 e or more.", "A Bader charge is not an oxidation state: in a salt it's usually smaller, and in an alloy it also counts how the atoms share the space.", "Our own script averages the atoms' charges, and gives any maximum of the density on a bond between two like atoms of a non-metal or metalloid to those atoms.", "The remaining notes are on the crystal's structure and ground state.", "In a crystal of molecules, the gap in r²SCAN+rVV10 was typically 35 to 45% narrower than by G₀W₀ in our tests."], "structure": {"cell": {"a": 9.33, "b": 4.854, "c": 13.991, "beta": 123.04}, "sites": [["C", "4e", 0.0631, 0.1734, 0.4294], ["C", "4e", 0.0828, 0.5394, 0.874], ["C", "4e", 0.3325, 0.0317, 0.5338], ["H", "4e", 0.0086, 0.136, 0.7061], ["H", "4e", 0.046, 0.7033, 0.59], ["H", "4e", 0.2708, 0.1895, 0.1795], ["H", "4e", 0.3037, 0.7748, 0.9171], ["H", "4e", 0.3699, 0.0028, 0.1347], ["H", "4e", 0.4649, 0.4867, 0.102], ["N", "4e", 0.2204, 0.2128, 0.5284], ["N", "4e", 0.2502, 0.6223, 0.9404], ["N", "4e", 0.2532, 0.0858, 0.1098], ["Cl", "4e", 0.3587, 0.0439, 0.8292]], "relaxed_in": "r²SCAN+rVV10", "starting_structure": "a measured one from the Crystallography Open Database"}, "values": {"mean_charges_e": {"C": 0.63, "H": 0.33, "N": -1.02, "Cl": -0.77}, "charges_of_unlike_sites_e": {"C1": 0.37, "C2": 0.41, "C3": 1.09, "H1": 0.15, "H2": 0.2, "H3": 0.44, "H4": 0.53, "H5": 0.44, "H6": 0.2, "N1": -0.99, "N2": -1.36, "N3": -0.72}, "mean_basin_volumes_Å3": {"C": 10.3, "H": 4.3, "N": 13.3, "Cl": 35.5}}, "ground_state": {"method": "r²SCAN+rVV10", "program": "our DFT code", "energy_above_hull_meV_per_atom": 250, "magnetic_order": "none"}, "run_times": {"this_property": ["Our DFT code, r²SCAN+rVV10 single point with Bader charges (52 atoms, 84 k-points): 22 s on 16 vCPUs (AMD EPYC)."]}}